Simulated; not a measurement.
{"material": "monolayer MoSi₂N₄ on Al(111)", "family": "contacts to monolayer semiconductors", "design": {"channel": "MoSi2N4", "contact": "Al", "face": null}, "system": "monolayer MoSi₂N₄ on Al(111)", "channel": "MoSi₂N₄", "contact": "Al", "contact_structure": "fcc", "contact_face": "(111)", "method": "One unstrained sheet on a slab of the contact, relaxed in r²SCAN+rVV10 by our DFT code, with 0.1 eV of Gaussian smearing, from a structure that the learned potential PET-MAD had chosen and relaxed. The free sheet's HSE06 band edges, with spin–orbit shifts from r²SCAN in VASP, are placed by the electrostatic potential at the sheet's innermost atoms. The values are the cells' weighted mean.", "check_against_measurements": {"summary": "Against published spectra of 18 monolayers on clean conductors (such as those of Bruix et al.), hole barriers were 0.20 eV off (root mean square, and 0.64 at worst), and the change from one channel to another 0.13 eV off, while three monolayer transistors' electron barriers (Xing et al. and Liu et al.) were 0.16 to 0.63 eV under the calculated ones. The change from one contact to another is much less sure: in those spectra it was 0.23 eV off, no better than predicting no change (0.20), and in devices, mostly of thicker flakes that were calculated as one sheet, it was 0.34 eV off against 0.42, a gain that rests on one laboratory's series, with only 5 of 14 large calculated changes measured at half their size or more. One more measured contact gave no result, as its relaxation didn't settle. A later comparison, with one spectrum each of MoSSe, WSSe, PtTe₂, phosphorene, arsenene and PbI₂ (such as that of Sakano et al.), was worse: their hole barriers were 0.38 eV off (0.73 for phosphorene), and a change of channel 0.41 eV, against 0.73 for predicting none. Beyond those, only the dichalcogenides of Mo and W, PtSe₂, InSe and GaSe were compared. The other properties, the metallic compounds and most of the other contacts weren't.", "properties": {"electron barrier": {"bar": "missed, with an error of 0.23 eV in a change of contact in spectra, against 0.20 for predicting no change, though it met the bar in devices and, over all the spectra, for a change of channel", "least_change_taken_as_resolved": "0.45 eV"}, "hole barrier": {"bar": "missed, with an error of 0.23 eV in a change of contact in spectra, against 0.20 for predicting no change, though it met the bar in devices and, over all the spectra, for a change of channel", "least_change_taken_as_resolved": "0.45 eV"}}, "failed": {"a barrier's change between two contacts, against spectra": "an error in a change of 0.23 eV, against a bar of 0.40 and 0.20 for predicting no change, though it beat that against devices"}}, "limits": "This is an ideal, clean and static contact to an undoped sheet, unlike a metal that is evaporated straight onto one. The free sheet's edges are moved rigidly, which leaves out the contact's screening of the gap and the mixing of their states. Barriers read from transistors can be far lower. Only pure Fe, Co and Ni have spin, and no charge density wave is looked for, though a contact's free top layer can relax into one. The sheet can shift one thin slab's work function by up to about 0.3 eV.", "definitions": "The electron barrier is the sheet's conduction edge less the Fermi level, and the hole barrier the Fermi level less its valence edge. The spacing is between the two facing planes of atoms. The work of separation parts the two without letting either relax.", "free_sheet": {"structure": "MoSi₂N₄ type (α₁)", "lattice_A": [2.889, 2.889], "ionisation_energy_eV": 5.873, "electron_affinity_eV": 3.496}, "values": {"electron_barrier_eV": 0.212, "hole_barrier_eV": 2.165, "work_function_of_slab_underside_eV": 4.129, "vacuum_level_change_on_adding_sheet_eV": -0.423, "rigid_work_of_separation_J_per_m2": 0.322, "spacing_between_outer_planes_A": 3.513}, "cells": [{"contact_thickness": "4 planes", "contact_strains": [0.0244, 0.0244], "area_A2": 7.23, "weight": 0.5, "values": {"electron_barrier_eV": 0.158, "hole_barrier_eV": 2.219, "work_function_of_slab_underside_eV": 4.042, "vacuum_level_change_on_adding_sheet_eV": -0.389, "rigid_work_of_separation_J_per_m2": 0.321, "spacing_between_outer_planes_A": 3.511}, "largest_force_eV_per_A": 0.038, "structure_from_learned_potential": {"cell_A": [[2.889, 0.0, 0.0], [-1.445, 2.502, 0.0], [0.0, 0.0, 30.688]], "symbols": ["Mo", "N", "Si", "N", "N", "Si", "N", "Al", "Al", "Al", "Al"], "positions_A": [[-0.002, 1.67, 20.191], [-0.003, 3.339, 21.448], [-0.001, 3.338, 23.185], [1.444, 2.504, 23.688], [-0.002, 3.339, 18.922], [0.0, 3.339, 17.218], [1.445, 2.505, 16.683], [-0.005, 0.005, 13.844], [0.0, 1.668, 11.555], [1.445, 0.834, 9.289], [0.0, 0.0, 7.0]]}, "structure_after_dft": {"cell_A": [[2.889, 0.0, 0.0], [-1.445, 2.502, 0.0], [0.0, 0.0, 30.688]], "symbols": ["Mo", "N", "Si", "N", "N", "Si", "N", "Al", "Al", "Al", "Al"], "positions_A": [[0.004, 1.675, 20.414], [0.004, 3.344, 21.657], [0.005, 3.344, 23.391], [1.449, 2.51, 23.888], [0.004, 3.344, 19.17], [0.004, 3.343, 17.435], [1.449, 2.509, 16.943], [-0.0, 0.0, 13.432], [0.0, 1.668, 11.101], [1.445, 0.834, 8.831], [0.0, 0.0, 6.502]]}}, {"contact_thickness": "5 planes", "contact_strains": [0.0244, 0.0244], "area_A2": 7.23, "weight": 0.5, "values": {"electron_barrier_eV": 0.265, "hole_barrier_eV": 2.112, "work_function_of_slab_underside_eV": 4.217, "vacuum_level_change_on_adding_sheet_eV": -0.456, "rigid_work_of_separation_J_per_m2": 0.323, "spacing_between_outer_planes_A": 3.516}, "largest_force_eV_per_A": 0.013, "structure_from_learned_potential": {"cell_A": [[2.889, 0.0, 0.0], [-1.445, 2.502, 0.0], [0.0, 0.0, 32.966]], "symbols": ["Mo", "N", "Si", "N", "N", "Si", "N", "Al", "Al", "Al", "Al", "Al"], "positions_A": [[1.443, -0.833, 22.469], [1.442, 0.836, 23.726], [1.441, 0.836, 25.463], [2.886, 0.003, 25.966], [1.443, 0.836, 21.2], [1.444, 0.836, 19.495], [2.889, 0.002, 18.962], [-0.006, 0.007, 16.105], [0.0, 1.668, 13.817], [1.445, 0.834, 11.546], [0.0, 0.0, 9.287], [0.0, 1.668, 7.0]]}, "structure_after_dft": {"cell_A": [[2.889, 0.0, 0.0], [-1.445, 2.502, 0.0], [0.0, 0.0, 32.966]], "symbols": ["Mo", "N", "Si", "N", "N", "Si", "N", "Al", "Al", "Al", "Al", "Al"], "positions_A": [[1.452, -0.823, 22.722], [1.452, 0.845, 23.967], [1.452, 0.845, 25.702], [2.897, 0.011, 26.198], [1.452, 0.844, 21.477], [1.452, 0.844, 19.743], [2.897, 0.01, 19.25], [0.001, 0.001, 15.734], [0.0, 1.668, 13.421], [1.445, 0.834, 11.123], [0.0, 0.0, 8.824], [0.0, 1.668, 6.513]]}}], "run_times": ["starting structure from the learned potential PET-MAD, 2 runs (11 to 12 atoms): 19 to 22 s each on 16 vCPUs (AMD EPYC).", "r²SCAN+rVV10 relaxation in our DFT code, 2 runs (11 to 12 atoms): 85 to 97 s each on 16 vCPUs (AMD EPYC, Intel Xeon).", "r²SCAN+rVV10 single point in our DFT code, 2 runs (11 to 12 atoms): 23 to 25 s each on 16 vCPUs (AMD EPYC).", "r²SCAN+rVV10 single points on the whole and its two parts in our DFT code, 2 runs (11 to 12 atoms): 34 s each on 16 vCPUs (AMD EPYC, Intel Xeon)."]}